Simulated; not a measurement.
{"formula": "RuAl8", "space_group": "I4/mmm", "property": "Bader charges", "method": {"name": "r²SCAN, with Bader's analysis of the density", "program": "our DFT code", "known_error": "In our tests on over 100 crystals, our DFT code's and VASP's mean charges of an element differed by 0.01 e in the median, and by about 0.3 e at most, in perchlorates, where our DFT code's match a calculation with all the electrons."}, "notes": ["Sites are numbered by element in the order of the structure's list, and are given only where an element's atoms differ by 0.05 e or more.", "A Bader charge is not an oxidation state: in a salt it's usually smaller, and in an alloy it also counts how the atoms share the space.", "Our own script averages the atoms' charges, and gives any maximum of the density on a bond between two like atoms of a non-metal or metalloid to those atoms.", "Electrons between the atoms, as in an electride, count as an atom's unless the density has a maximum there."], "structure": {"cell": {"a": 8.433, "c": 3.855}, "sites": [["Ru", "2a", 0, 0, 0], ["Al", "8h", 0.3409, 0.3409, 0], ["Al", "8i", 0.3241, 0, 0]], "relaxed_in": "r²SCAN", "starting_structure": "a calculated one from the Alexandria database"}, "values": {"mean_charges_e": {"Ru": -3.77, "Al": 0.47}, "charges_of_unlike_sites_e": {"Al1": 0.62, "Al2": 0.33}, "mean_basin_volumes_Å3": {"Ru": 30.4, "Al": 13.3}}, "ground_state": {"method": "r²SCAN", "program": "our DFT code", "energy_above_hull_meV_per_atom": 94, "magnetic_order": "none"}, "run_times": {"this_property": ["Our DFT code, r²SCAN single point with Bader charges (9 atoms, 648 k-points): 93 s on 4 vCPUs (AMD EPYC)."]}}